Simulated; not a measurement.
{"material": "amorphous Hf₀.₅Sc₀.₅O₁.₂₇N₀.₃₂ on GaN", "family": "amorphous insulators on GaN and silicon carbide", "design": {"channel": "GaN", "host": "Sc", "guest": "Hf", "share": 0.5, "nitrogen": 0.2}, "what": "one cell of amorphous Hf₀.₅Sc₀.₅O₁.₂₇N₀.₃₂", "formula": "Hf20Sc20N12O52", "method": "Quenched from the melt with the learned potential PET-MAD, which also gave the vibrations, and relaxed with its cell in r²SCAN (our DFT code). The gap with vibrations is from one snapshot, so its difference from the gap at rest is noisy. A gap is at Γ. It passes over one filled level for every 20 anions, and up to as many empty ones that are spread over fewer than ten atoms. The optical permittivity is from r²SCAN in VASP.", "check_against_measurements": {"summary": "Barriers for holes were compared with 18 photoemission values from three groups, mostly of simple oxides on GaN. A change of insulator within one group's values was 0.63 eV off, against 1.03 eV for predicting no change, but among the metal oxides alone it was hardly better than predicting no change. Barriers for electrons failed the same check (1.6 eV off, no better than no change), and oxynitrides, the interface's own dipole and the other properties are unchecked.", "properties": {"barrier for holes": {"bar": "missed, with an error in a change of 0.63 eV, where 0.5 was allowed and predicting no change gives 1.03", "least_change_taken_as_resolved": "0.65 eV"}}, "failed": {"barrier for electrons": "an error in a change of 1.63 eV, against a bar of 0.50 and 1.60 for predicting no change"}}, "known_limit": "Against 12 measured cases on GaN and SiC, ten of this method's conduction edges were within about 0.8 eV, as often high as low. MgO's was about 3 eV too low, and that of an oxide of Al and Ti 1.5 eV too high. So a change in the barrier for electrons between insulators was no better than predicting none.", "caveats": ["By our own rule, a cell is partly crystallised if its cations' strongest Bragg peak is over half a perfect crystal's. Glassy ones have 0.15 to 0.4 of it, and some lie between.", "The hybrid's gaps of these glasses can miss those of real films by about 2 eV either way. Silica's is 9.9 eV against a measured 8.9 (Afanas'ev and Stesmans, 2000), and MgO's barriers on GaN are 2.3 eV for holes and 0.1 for electrons, against a measured 1.2 and 2.8 (Supardan and colleagues, 2019)."], "quench_ps": 13.8, "partly_crystallised": false, "density_g_cm3": 6.637, "optical_permittivity_zz": 4.592, "gap_ev": {"r2scan": 3.536, "hse06": 4.478, "dielectric_dependent_pbe0": 4.959, "dielectric_dependent_pbe0_with_vibrations": 4.701}, "cations": {"Hf": {"anions_around": 6.0, "median_bond_angstrom": 2.108}, "Sc": {"anions_around": 5.85, "median_bond_angstrom": 2.124}}, "largest_force_left_ev_angstrom": 0.041, "structure_from_learned_potential": {"lattice_angstrom": [[11.073, 0.0, 0.0], [0.0, 11.073, 0.0], [0.0, 0.0, 11.073]], "sites_fractional": [["Hf", 0.1283, 0.3133, 0.1897], ["Hf", 0.4541, 0.0857, 0.6373], ["O", 0.713, 0.5568, 0.8239], ["Sc", 0.2976, 0.7441, 0.5056], ["O", 0.1534, 0.1744, 0.9483], ["O", 0.7092, 0.0598, 0.2104], ["N", 0.8118, 0.4957, 0.0974], ["Sc", 0.1884, 0.6705, 0.2119], ["O", 0.5448, 0.2237, 0.7213], ["Sc", 0.8226, 0.5072, 0.5041], ["Hf", 0.6416, 0.0698, 0.3848], ["O", 0.886, 0.8458, 0.6289], ["Sc", 0.252, 0.8619, 0.9871], ["Sc", 0.533, 0.8809, 0.8654], ["Hf", 0.5598, 0.4138, 0.8953], ["Hf", 0.1027, 0.4733, 0.4172], ["O", 0.6136, 0.4919, 0.492], ["O", 0.0693, 0.4904, 0.2348], ["O", 0.0224, 0.7363, 0.2344], ["N", 0.4656, 0.2677, 0.9831], ["O", 0.9279, 0.5626, 0.7123], ["Hf", 0.7073, 0.8985, 0.1174], ["Sc", 0.0928, 0.6024, 0.6595], ["O", 0.6188, 0.78, 0.9979], ["Sc", 0.8301, 0.712, 0.7415], ["O", 0.5463, 0.9743, 0.5265], ["N", 0.4786, 0.6916, 0.5169], ["Sc", 0.7172, 0.9269, 0.6123], ["Sc", 0.1621, 0.012, 0.4511], ["O", 0.7809, 0.5255, 0.3318], ["O", 0.5347, 0.2018, 0.475], ["O", 0.8915, 0.9572, 0.1192], ["O", 0.7977, 0.7378, 0.1437], ["O", 0.6879, 0.2934, 0.1597], ["Sc", 0.8447, 0.4138, 0.7868], ["O", 0.3284, 0.5765, 0.1253], ["Hf", 0.892, 0.2188, 0.5629], ["Sc", 0.9784, 0.7995, 0.056], ["O", 0.955, 0.3778, 0.4706], ["O", 0.1392, 0.8392, 0.5147], ["N", 0.5693, 0.526, 0.0488], ["N", 0.9817, 0.2026, 0.1637], ["Sc", 0.9022, 0.5921, 0.2229], ["Sc", 0.0055, 0.0782, 0.0119], ["O", 0.3911, 0.7634, 0.9296], ["O", 0.8723, 0.7351, 0.9171], ["O", 0.3487, 0.0181, 0.0405], ["Hf", 0.5559, 0.7974, 0.383], ["O", 0.156, 0.5072, 0.8096], ["O", 0.6048, 0.0007, 0.7481], ["O", 0.2742, 0.6459, 0.662], ["O", 0.2543, 0.6067, 0.3854], ["O", 0.6395, 0.7805, 0.737], ["Hf", 0.3332, 0.1581, 0.9083], ["O", 0.3764, 0.0204, 0.795], ["Hf", 0.7106, 0.1334, 0.8315], ["Sc", 0.9593, 0.8143, 0.4628], ["O", 0.1896, 0.4023, 0.0312], ["N", 0.7146, 0.3112, 0.8878], ["O", 0.2984, 0.2542, 0.1776], ["Hf", 0.6476, 0.4641, 0.2139], ["O", 0.5198, 0.4708, 0.7129], ["N", 0.1908, 0.3155, 0.3791], ["Hf", 0.5921, 0.6291, 0.639], ["O", 0.2383, 0.0622, 0.2972], ["O", 0.5405, 0.8684, 0.2019], ["O", 0.8616, 0.1299, 0.9304], ["O", 0.7649, 0.3579, 0.62], ["O", 0.2973, 0.8111, 0.1584], ["Hf", 0.3665, 0.9677, 0.2245], ["Sc", 0.8348, 0.3109, 0.0431], ["Hf", 0.3663, 0.2398, 0.3567], ["Sc", 0.4437, 0.5273, 0.4003], ["O", 0.7981, 0.101, 0.673], ["N", 0.7179, 0.8915, 0.4082], ["O", 0.0833, 0.9235, 0.9706], ["O", 0.3811, 0.4877, 0.8839], ["N", 0.2691, 0.2823, 0.7552], ["O", 0.3792, 0.8674, 0.3826], ["O", 0.9532, 0.3859, 0.9293], ["O", 0.9963, 0.6226, 0.4816], ["O", 0.753, 0.6576, 0.575], ["Hf", 0.1095, 0.3317, 0.8584], ["Hf", 0.3245, 0.4646, 0.7079], ["Hf", 0.7367, 0.6266, 0.9956], ["Sc", 0.2393, 0.57, 0.9596], ["N", 0.4747, 0.3876, 0.2775], ["O", 0.0556, 0.1359, 0.5412], ["O", 0.1368, 0.7011, 0.0242], ["O", 0.0038, 0.296, 0.7113], ["N", 0.3061, 0.1285, 0.5288], ["O", 0.5461, 0.6388, 0.2781], ["Hf", 0.1849, 0.2563, 0.5815], ["Hf", 0.8935, 0.0783, 0.2729], ["N", 0.7994, 0.1561, 0.4161], ["O", 0.3934, 0.3903, 0.5351], ["Hf", 0.5773, 0.3399, 0.5808], ["Sc", 0.4711, 0.6963, 0.1001], ["Sc", 0.5749, 0.1664, 0.1056], ["Sc", 0.3861, 0.3985, 0.1063], ["O", 0.4859, 0.1093, 0.2639], ["O", 0.6323, 0.0238, 0.9839], ["O", 0.9974, 0.9695, 0.3688], ["O", 0.1681, 0.451, 0.5885]]}, "structure_after_r2scan": {"lattice_angstrom": [[10.985, -0.246, -0.167], [-0.246, 11.107, 0.326], [-0.167, 0.326, 11.232]], "sites_fractional": [["Hf", 0.1264, 0.3218, 0.189], ["Hf", 0.4446, 0.0743, 0.6519], ["O", 0.7203, 0.5608, 0.8269], ["Sc", 0.3064, 0.7423, 0.4922], ["O", 0.1558, 0.1844, 0.9538], ["O", 0.7092, 0.0478, 0.2256], ["N", 0.8164, 0.4994, 0.0954], ["Sc", 0.1905, 0.662, 0.1958], ["O", 0.5376, 0.2113, 0.7222], ["Sc", 0.8263, 0.5014, 0.4967], ["Hf", 0.6378, 0.0743, 0.3935], ["O", 0.8764, 0.857, 0.6389], ["Sc", 0.2565, 0.8713, 0.9818], ["Sc", 0.5238, 0.8389, 0.8434], ["Hf", 0.5629, 0.4202, 0.898], ["Hf", 0.1033, 0.4721, 0.4144], ["O", 0.6153, 0.488, 0.4898], ["O", 0.0687, 0.4927, 0.232], ["O", 0.0317, 0.7337, 0.2131], ["N", 0.4606, 0.2719, 0.9825], ["O", 0.9413, 0.574, 0.7171], ["Hf", 0.7088, 0.9074, 0.1089], ["Sc", 0.1006, 0.6109, 0.6422], ["O", 0.6175, 0.7866, 0.9882], ["Sc", 0.8367, 0.7085, 0.7458], ["O", 0.5533, 0.9922, 0.5455], ["N", 0.4845, 0.6781, 0.5044], ["Sc", 0.709, 0.937, 0.6347], ["Sc", 0.148, 0.0008, 0.4678], ["O", 0.7776, 0.5229, 0.3277], ["O", 0.5415, 0.2147, 0.4614], ["O", 0.8938, 0.9615, 0.1252], ["O", 0.7944, 0.7389, 0.1401], ["O", 0.6823, 0.2925, 0.1602], ["Sc", 0.8481, 0.4157, 0.7865], ["O", 0.3298, 0.5763, 0.1161], ["Hf", 0.894, 0.2187, 0.5722], ["Sc", 0.9831, 0.8058, 0.0507], ["O", 0.9523, 0.3736, 0.469], ["O", 0.1634, 0.8337, 0.5338], ["N", 0.5695, 0.5297, 0.0482], ["N", 0.977, 0.2078, 0.1681], ["Sc", 0.9039, 0.5941, 0.2214], ["Sc", 0.0067, 0.0866, 0.0234], ["O", 0.3778, 0.7517, 0.927], ["O", 0.8697, 0.7485, 0.9145], ["O", 0.3522, 0.0259, 0.0464], ["Hf", 0.5643, 0.7843, 0.3695], ["O", 0.1643, 0.511, 0.8003], ["O", 0.5994, 0.9884, 0.7726], ["O", 0.2887, 0.6448, 0.6536], ["O", 0.2566, 0.6068, 0.3759], ["O", 0.6352, 0.7689, 0.7226], ["Hf", 0.3281, 0.1606, 0.9046], ["O", 0.357, 0.0107, 0.8037], ["Hf", 0.7095, 0.1361, 0.8415], ["Sc", 0.886, 0.8127, 0.4732], ["O", 0.1907, 0.4109, 0.0286], ["N", 0.7123, 0.3125, 0.8901], ["O", 0.2899, 0.2503, 0.1794], ["Hf", 0.6424, 0.4578, 0.2132], ["O", 0.5272, 0.4645, 0.7121], ["N", 0.193, 0.318, 0.3769], ["Hf", 0.6033, 0.6185, 0.6232], ["O", 0.232, 0.0416, 0.3098], ["O", 0.5482, 0.8616, 0.1929], ["O", 0.8691, 0.1341, 0.9265], ["O", 0.7639, 0.3568, 0.62], ["O", 0.3049, 0.8089, 0.1546], ["Hf", 0.3582, 0.9673, 0.2276], ["Sc", 0.8346, 0.3187, 0.0482], ["Hf", 0.3648, 0.2341, 0.3504], ["Sc", 0.4382, 0.5195, 0.3954], ["O", 0.7878, 0.1046, 0.6818], ["N", 0.7145, 0.8843, 0.4289], ["O", 0.0925, 0.9392, 0.9851], ["O", 0.3879, 0.4934, 0.8787], ["N", 0.2658, 0.2839, 0.7552], ["O", 0.4042, 0.8663, 0.379], ["O", 0.956, 0.39, 0.9321], ["O", 0.9947, 0.6149, 0.4722], ["O", 0.7698, 0.657, 0.5644], ["Hf", 0.1074, 0.3391, 0.8576], ["Hf", 0.3293, 0.4675, 0.7053], ["Hf", 0.738, 0.6319, 0.9964], ["Sc", 0.249, 0.5878, 0.9438], ["N", 0.4687, 0.3869, 0.2744], ["O", 0.0571, 0.1391, 0.5566], ["O", 0.14, 0.7087, 0.0078], ["O", 0.9863, 0.3047, 0.7215], ["N", 0.31, 0.1266, 0.5302], ["O", 0.5466, 0.6306, 0.2717], ["Hf", 0.2008, 0.2555, 0.576], ["Hf", 0.8894, 0.0765, 0.2815], ["N", 0.8036, 0.1508, 0.4218], ["O", 0.3915, 0.3877, 0.5397], ["Hf", 0.5746, 0.3335, 0.5827], ["Sc", 0.4748, 0.6974, 0.1021], ["Sc", 0.5665, 0.1643, 0.1047], ["Sc", 0.3791, 0.3991, 0.0966], ["O", 0.4831, 0.1066, 0.2656], ["O", 0.642, 0.0454, 0.9976], ["O", 0.9802, 0.9578, 0.3867], ["O", 0.1695, 0.4528, 0.5838]]}, "run_times": ["r²SCAN and HSE06 on the channel's crystal in our DFT code (4 atoms): 11 s on 16 vCPUs (Intel Xeon).", "melt, quench and vibrations of the glass with PET-MAD, 6 runs (104 atoms): 1,824 to 4,767 s each on 4 vCPUs (AMD EPYC).", "r²SCAN relaxation of the glass in our DFT code, 6 runs (104 atoms): 201 to 849 s each on 16 vCPUs (AMD EPYC, Intel Xeon).", "levels of the glass in our DFT code, once with HSE06 and twice with dielectric-dependent PBE0, 6 runs (104 atoms): 426 to 971 s each on 16 vCPUs (AMD EPYC, Intel Xeon).", "melt and quench of the insulator on the channel with PET-MAD, 10 runs (285 atoms): 771 to 1,840 s each on 16 vCPUs (AMD EPYC, Intel Xeon).", "r²SCAN relaxation of the stack in our DFT code, 10 runs (375 atoms): 482 to 1,210 s each on 16 vCPUs (AMD EPYC, Intel Xeon)."]}